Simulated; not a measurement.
{"formula": "PbGa2UCl8", "space_group": "P2/m", "property": "orbital make-up of the electronic states", "method": {"name": "r²SCAN+rVV10, with Löwdin's projections of the states", "program": "our DFT code", "known_error": "In our tests on 61 crystals, our DFT code and VASP agreed within 0.05 eV on a centre and 1 point on a share nine times in ten, but another choice of orbitals often changes a share by 10 to 60% of itself, and typically moves a centre by 0.1 eV, or by 0.3 for an early metal's d and 0.7 for a metal's p."}, "notes": ["Our DFT code projects the states on free atoms' orbitals, made orthogonal by Löwdin's method, and our own script averages over energy, so counts and shares are approximate.", "A shell's centre is the mean energy of the middle 80% of its filled states, over all its element's atoms, and its marks are the means around their 10% and 90% points. Its count includes its share of the bonds, so a formally empty shell has one too.", "Energies are from the valence-band top, and states are counted down to −12 eV, or −17 for Pb 6s, Pb 6p, Ga 4s, Ga 4p, U 6d and Cl 3p. A shell may have gaps between its marks, so its centre is a mean and needn't be a level. Weight in a distant band can pull a mark far out, and the centre too.", "In reality the 5f states of U are much changed by spin–orbit coupling and by correlation, which are left out, so their figures are only a rough guide.", "The shares of the highest filled and the lowest empty state are means over any states that are degenerate with them. Those within 0.3 eV can differ, since a flatter band nearby can outweigh that state.", "The rest of the states lies in shells that aren't named, such as most elements' outer s, or in no orbital, as between the atoms. Most metals' empty p shells aren't projected on, so their neighbours' counts and shares take in part of that weight.", "The d shell of U is wide enough to take in part of the neighbours' states, so its weight in the filled states can be too high.", "These states are calculated without spin–orbit coupling, which would split Pb 6p.", "The remaining notes are on the crystal's structure and ground state.", "A partly filled 5f shell has several states in r²SCAN, and a calculation can end in one that is up to 0.1 eV per atom above the lowest, with another gap and another ranking of the magnetic orders. In our tests against measurement, r²SCAN bound uranium's fluorides and chlorides too strongly, by 0.06 to 0.24 eV per atom, and most at its highest valences.", "The ground state's moments on uranium are the spins alone, without the orbital moments that spin–orbit coupling brings. The real moments on uranium, and their order, may be quite different, or they may vanish.", "r²SCAN puts the filled 5f levels of uranium too high and the empty ones too low, so the real gap may be much wider than r²SCAN's, as it was by 1.5 to 2 eV in our tests of three dioxides.", "With spin–orbit coupling a gap in r²SCAN+rVV10 is usually too narrow, so it needn't be nearer the real one than the gap without.", "r²SCAN+rVV10 can choose the wrong magnetic order, or give one to a crystal that really has none."], "caution": "The crystal's structure or ground state is in some doubt; see the notes after the results.", "values": {"filled_shells": {"Pb 6s": {"electrons_per_atom": 2.0, "centre_eV": -7.23, "lower_mark_eV": -8.5, "upper_mark_eV": -1.9}, "Pb 6p": {"electrons_per_atom": 1.2, "centre_eV": null, "lower_mark_eV": null, "upper_mark_eV": -2.8}, "Ga 4s": {"electrons_per_atom": 1.9, "centre_eV": -2.92, "lower_mark_eV": -5.3, "upper_mark_eV": -0.6}, "Ga 4p": {"electrons_per_atom": 0.8, "centre_eV": null, "lower_mark_eV": null, "upper_mark_eV": -1.9}, "U 6d": {"electrons_per_atom": 2.1, "centre_eV": null, "lower_mark_eV": null, "upper_mark_eV": -2.8}, "U 5f": {"electrons_per_atom": 2.8, "centre_eV": -0.86, "lower_mark_eV": -3.2, "upper_mark_eV": 0.0}, "Cl 3p": {"electrons_per_atom": 5.3, "centre_eV": -3.2, "lower_mark_eV": -4.6, "upper_mark_eV": -2.0}}, "shares_within_0.3_eV_of_the_valence_band_top_percent": {"U 5f": 90, "Cl 3p": 8, "Ga 4s": 1, "the rest": 1}, "shares_within_0.3_eV_of_the_conduction_band_bottom_percent": {"U 5f": 87, "Cl 3p": 10, "Ga 4p": 1, "the rest": 1}, "shares_of_the_highest_filled_state_percent": {"U 5f": 85, "Cl 3p": 12, "Ga 4s": 3, "the rest": 1}, "shares_of_the_lowest_empty_state_percent": {"U 5f": 93, "Cl 3p": 5, "Ga 4p": 1}, "other_spins_edge_below_the_valence_band_top_eV": 0.4, "other_spins_edge_above_the_conduction_band_bottom_eV": 0.8, "top_and_bottom_have_opposite_spins": false}, "structure": {"cell": {"a": 6.919, "b": 8.596, "c": 6.185, "beta": 94.67}, "sites": [["Pb", "1a", 0, 0, 0], ["Ga", "2l", 0.5, 0.2332, 0.5], ["U", "1b", 0, 0.5, 0], ["Cl", "2m", 0.2459, 0, 0.3937], ["Cl", "2n", 0.2061, 0.5, 0.3625], ["Cl", "4o", 0.2299, 0.2688, 0.8823]], "relaxed_in": "r²SCAN+rVV10", "starting_structure": "a calculated one from the Alexandria database"}, "ground_state": {"method": "r²SCAN+rVV10", "program": "our DFT code", "energy_above_hull_meV_per_atom": 140, "magnetic_order": "ferromagnetic", "kind_of_order_is_decided_in_this_method": false}, "notes_on_the_results": {"notes": ["Part of Pb 6p lies far down, among the s bands, which pull its lower mark down to −15.3 eV, and can pull its centre too, which comes out at −5.34 eV, so neither is given as a value.", "Part of Ga 4p lies far down, among the s bands, which pull its lower mark down to −15.2 eV, and can pull its centre too, which comes out at −5.50 eV, so neither is given as a value.", "Part of U 6d lies far down, among the s bands, which pull its lower mark down to −15.6 eV, and can pull its centre too, which comes out at −6.11 eV, so neither is given as a value.", "The remaining notes are on the crystal's structure and ground state.", "The crystal's relaxation moved far from the starting structure.", "The magnetic order is undecided, since the lowest states are too close to rank with confidence.", "The magnetic order is in doubt, since the runs that ranked the orders may have filled the orbitals differently."]}, "run_times": {"this_property": ["Our DFT code, r²SCAN+rVV10 single point with density of states (12 atoms, 48 k-points, 504-point k-mesh for the density of states, spin-polarised): 50 s on 16 vCPUs (AMD EPYC)."]}}